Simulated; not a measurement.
{"formula": "CdTe", "space_group": "F-43m", "property": "relaxed structure and ground state", "method": {"name": "r²SCAN-L", "program": "VASP 6.6.1", "in_general": "The crystal is relaxed with density functional theory in VASP, a plane-wave PAW code, using r²SCAN-L, a meta-GGA functional that takes the density's Laplacian in place of the orbitals' kinetic energy, with spin. DFT starts from a learned potential's guess (PET-MAD or PET-OMat) where that lies near the starting structure, and from the starting structure too where the guess goes far. A few collinear magnetic orders are tried wherever a moment survives, and the relaxation keeps the starting symmetry unless such an order lowers it. All this is at 0 K, for perfectly ordered crystals, without zero-point energy, spin–orbit coupling, a Hubbard U or long-range dispersion forces. VASP gives the energies, forces and stresses, and our own optimiser moves the atoms and the cell, with the stress corrected for the finite cutoff. With moments it converges badly in VASP at these settings. In our tests on 16 small magnets a tenth of its runs failed, and only four crystals had a result after four or more hours on 16 CPUs. Four elements that it doesn't take here converged in it to energies that seem too low by over 0.1 eV per atom, and a compound could do the same.", "caveats": ["Spin–orbit coupling, which is left out, may narrow this gap. In our tests on 257 tellurides, pooled over methods from PBE and r²SCAN to hybrids and G₀W₀, it took 0.2 eV off the gap in the median, and up to 0.6.", "In our tests this functional took one or more elements, which it isn't run on, to energies that seem too low by over 0.1 eV per atom. A compound could do the same."]}, "structure": {"cell": {"a": 6.574}, "sites": [["Cd", "4a", 0, 0, 0], ["Te", "4c", 0.25, 0.25, 0.25]], "relaxed_in": "r²SCAN-L", "starting_structure": "a measured one from the Crystallography Open Database", "before_relaxation": {"space_group": "F-43m", "cell": {"a": 6.48}, "sites": [["Cd", "4a", 0, 0, 0], ["Te", "4c", 0.25, 0.25, 0.25]]}}, "values": {"volume_Å3_per_atom": 35.51, "density_g_per_cm3": 5.61, "formation_energy_eV_per_atom": -0.536, "band_gap_eV": 1.03, "least_direct_gap_eV": 1.03, "magnetic_order": "none"}, "measured": ["Measured at an unlisted temperature: a = 6.480 Å (Wyckoff, Crystal Structures, volume 1, 1963; COD 9008840). The relaxed volume is 4.4% larger."], "notes_on_the_results": {"notes": ["Relaxed CdTe: space group F-43m, 2 atoms in the primitive cell, 35.51 Å³ per atom, 5.61 g/cm³", "Neighbours: Cd has 4 Te at 2.85 Å [CdTe₄ tetrahedron]. Te has 4 Cd at 2.85 Å.", "Formation energy: −0.536 eV per atom, from hcp Cd (space group P6_3/mmc) and trigonal Te (space group P3_121).", "Magnetism: no moments survive from a start with parallel spins.", "Band gap (r²SCAN-L): 1.03 eV, direct, at Γ. Spin–orbit coupling, which is left out, may narrow this gap. In our tests on 257 tellurides, pooled over methods from PBE and r²SCAN to hybrids and G₀W₀, it took 0.2 eV off the gap in the median, and up to 0.6."]}, "run_times": {"this_calculation": ["VASP, r²SCAN-L single point (2 atoms, 4×4×4 k-mesh, spin-polarised, light settings): 93 s on 4 vCPUs (AMD EPYC).", "The learned potential PET-OMat, finite-difference Hessian to precondition DFT's relaxation, 2 runs (2 atoms): 8 to 9 s each on 4 vCPUs (Intel Xeon).", "VASP, r²SCAN-L relaxation, 2 runs (2 atoms, 3 steps): 9.9 min (4×4×4 k-mesh) and 12 min (7×7×7 k-mesh) on 4 vCPUs (AMD EPYC).", "VASP, r²SCAN-L single point with band energies (2 atoms, 5×5×5 k-mesh, bands at 49 k-points): 6.6 min on 4 vCPUs (AMD EPYC).", "Together these used 2.0 vCPU-hours."]}}